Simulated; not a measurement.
{"formula": "BaF2", "space_group": "Fm-3m", "property": "the elastic constants, and the bulk, shear and Young's moduli, in a hybrid", "method": {"name": "small strains in a hybrid, starting from the crystal as relaxed in PBE0", "program": "dft", "run_in": "PBE0", "as_run": ["The DFT code strained the relaxed crystal in PBE0. Its stresses are corrected for a coarse k-mesh by runs of r²SCAN."], "in_general": "The crystal is strained slightly along each independent direction, in the hybrid that relaxed it and its own magnetic order. Each cell's atoms are relaxed on a coarse k-mesh, and r²SCAN's change of stress on a fine one corrects for that, except in a magnetic or correlated insulator, or where a strain nearly closes r²SCAN's gap. The moduli are Hill's means at 0 K. The DFT code relaxes the crystal and each strained cell's atoms, and gives the stresses. Our own scripts combine them and fit the constants."}, "notes": ["The DFT code strained the relaxed crystal in PBE0. Its stresses are corrected for a coarse k-mesh by runs of r²SCAN."], "structure": {"cell": {"a": 6.205}, "sites": [["Ba", "4a", 0, 0, 0], ["F", "8c", 0.25, 0.25, 0.25]], "relaxed_in": "PBE0", "starting_structure": "a measured one from the Crystallography Open Database"}, "values": {"bulk_modulus_in_GPa": 58, "shear_modulus_in_GPa": 26, "Young's_modulus_in_GPa": 67}, "notes_on_the_results": {"notes": ["Elastic constants in GPa (atoms relaxed under strains of about 1%): C₁₁ = 92.9, C₁₂ = 40.5, C₄₄ = 25.6.", "A polycrystal, by Hill's mean: bulk modulus 58.0 GPa, shear modulus 25.8 GPa, Young's modulus 67.4 GPa, Poisson's ratio 0.31.", "Held at the hybrid's lattice and not its own, and with its atoms relaxed, r²SCAN gives a bulk modulus of 59.7 GPa and a shear modulus of 25.6 GPa."]}, "run_times": {"this_calculation": ["r²SCAN relaxation in a fixed cell for the elastic constants, 3 runs (3 atoms, 7×7×7 k-mesh): from 2 s (1 step) to 6 s (3 steps) on 4 vCPUs (AMD EPYC), summing to 14 s.", "PBE0 relaxation in a fixed cell for the elastic constants, 2 runs (3 atoms, 4×4×4 k-mesh, 3 steps): 7 to 37 s each on 16 vCPUs (AMD EPYC).", "r²SCAN single point for the elastic constants, 4 runs (3 atoms): from 1 s (4×4×4 k-mesh) to 2 s (7×7×7 k-mesh) on 4 vCPUs (AMD EPYC), summing to 6 s.", "Together these used 13 vCPU-minutes."]}}